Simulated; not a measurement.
{"formula": "Sc7In3", "space_group": "Immm", "property": "a calculation that gave no result", "of": {"calculation": "magnetocrystalline anisotropy", "settings": {"functional": "r2SCAN", "self-consistent": false}}, "method": {"name": "magnetocrystalline anisotropy, for the crystal as relaxed in r²SCAN", "program": "dft"}, "notes": ["The remaining notes are on the crystal's structure and ground state.", "r²SCAN can give a metal moments that are too large, or that the real one lacks, and can choose the wrong order."], "caution": "The crystal's structure or ground state is in some doubt; see the notes after the results.", "structure": {"cell": {"a": 4.844, "b": 6.325, "c": 15.13}, "sites": [["Sc", "2a", 0, 0, 0], ["Sc", "4j", 0.5, 0, 0.2996], ["Sc", "8l", 0, 0.2458, 0.3944], ["In", "2d", 0.5, 0, 0.5], ["In", "4i", 0, 0, 0.1968]], "relaxed_in": "r²SCAN", "starting_structure": "a calculated one from the Alexandria database"}, "ground_state": {"method": "r²SCAN", "program": "dft", "energy_above_hull_meV_per_atom": 15, "magnetic_order": "ferromagnetic", "kind_of_order_is_decided_in_this_method": false}, "notes_on_the_results": {"notes": ["The anisotropy is not settled, since the spins' response to spin–orbit coupling could not be solved.", "The remaining notes are on the crystal's structure and ground state.", "The magnetic order is undecided, since the lowest states are too close to rank with confidence."]}, "run_times": {"this_calculation": ["r²SCAN single point with force-theorem magnetic anisotropy, stopped by an error (10 atoms, 243 k-points, spin-polarised): 39 s on 16 vCPUs (AMD EPYC)."]}}